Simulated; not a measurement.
{"formula": "La2Pd4AuAl3", "space_group": "P-4m2", "property": "Bader charges", "method": {"name": "r²SCAN, with Bader's analysis of the density", "program": "our DFT code", "known_error": "In our tests on over 100 crystals, our DFT code's and VASP's mean charges of an element differed by 0.01 e in the median, and by about 0.3 e at most, in perchlorates, where our DFT code's match a calculation with all the electrons."}, "notes": ["Sites are numbered by element in the order of the structure's list, and are given only where an element's atoms differ by 0.05 e or more.", "A Bader charge is not an oxidation state: in a salt it's usually smaller, and in an alloy it also counts how the atoms share the space.", "Our own script averages the atoms' charges, and gives any maximum of the density on a bond between two like atoms of a non-metal or metalloid to those atoms.", "Electrons between the atoms, as in an electride, count as an atom's unless the density has a maximum there.", "The values leave out spin–orbit coupling."], "values": {"mean_charges_e": {"La": 1.61, "Pd": -1.61, "Au": -0.85, "Al": 1.36}, "charges_of_unlike_sites_e": {"Pd1": -1.69, "Pd2": -1.7, "Pd3": -1.52, "Al1": 0.99, "Al2": 1.55}, "mean_basin_volumes_Å3": {"La": 21.9, "Pd": 25.3, "Au": 23.8, "Al": 10.3}}, "structure": {"cell": {"a": 4.297, "c": 10.823}, "sites": [["La", "2g", 0, 0.5, 0.2544], ["Pd", "1a", 0, 0, 0], ["Pd", "1b", 0.5, 0.5, 0], ["Pd", "2g", 0, 0.5, 0.6536], ["Au", "1c", 0.5, 0.5, 0.5], ["Al", "1d", 0, 0, 0.5], ["Al", "2g", 0, 0.5, 0.8835]], "relaxed_in": "r²SCAN", "starting_structure": "a calculated one from the Alexandria database"}, "ground_state": {"method": "r²SCAN", "program": "our DFT code", "energy_above_hull_meV_per_atom": 84, "magnetic_order": "none"}, "run_times": {"this_property": ["Our DFT code, r²SCAN single point with Bader charges (10 atoms, 432 k-points): 50 s on 4 vCPUs (AMD EPYC)."]}}